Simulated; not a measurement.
{"formula": "Y2Te3", "space_group": "R-3", "property": "orbital make-up of the electronic states", "method": {"name": "r²SCAN+rVV10, with Löwdin's projections of the states", "program": "our DFT code", "known_error": "In our tests on 61 crystals, our DFT code and VASP agreed within 0.05 eV on a centre and 1 point on a share nine times in ten, but another choice of orbitals often changes a share by 10 to 60% of itself, and typically moves a centre by 0.1 eV, or by 0.3 for an early metal's d and 0.7 for a metal's p."}, "notes": ["Our DFT code projects the states on free atoms' orbitals, made orthogonal by Löwdin's method, and our own script averages over energy, so counts and shares are approximate.", "A shell's centre is the mean energy of the middle 80% of its filled states, over all its element's atoms, and its marks are the means around their 10% and 90% points. Its count includes its share of the bonds, so a formally empty shell has one too.", "Energies are from the valence-band top, and states are counted down to −17 eV. A shell may have gaps between its marks, so its centre is a mean and needn't be a level. Weight in a distant band can pull a mark far out, and the centre too.", "The shares of the highest filled and the lowest empty state are means over any states that are degenerate with them. Those within 0.3 eV can differ, since a flatter band nearby can outweigh that state.", "The rest of the states lies in shells that aren't named, such as most elements' outer s, or in no orbital, as between the atoms. Most metals' empty p shells aren't projected on, so their neighbours' counts and shares take in part of that weight.", "The d shell of Y is wide enough to take in part of the neighbours' states, so its weight in the filled states can be too high.", "These states are calculated without spin–orbit coupling, which would split Te 5p.", "The remaining notes are on the crystal's structure and ground state.", "The gap in r²SCAN+rVV10 is typically 20 to 30% too narrow, by our tests.", "With spin–orbit coupling a gap in r²SCAN+rVV10 is usually too narrow, so it needn't be nearer the real one than the gap without."], "caution": "The crystal's structure or ground state is in some doubt; see the notes after the results.", "structure": {"cell": {"a": 7.543, "c": 21.632}, "sites": [["Y", "3a", 0, 0, 0], ["Y", "3b", 0, 0, 0.5], ["Y", "6c", 0, 0, 0.1758], ["Te", "18f", 0.0048, 0.3471, 0.7513]], "relaxed_in": "r²SCAN+rVV10", "starting_structure": "a calculated one from the Open Quantum Materials Database"}, "values": {"filled_shells": {"Y 4d": {"electrons_per_atom": 1.8, "centre_eV": null, "lower_mark_eV": null, "upper_mark_eV": -1.1}, "Te 5s": {"electrons_per_atom": 1.7, "centre_eV": -10.41, "lower_mark_eV": -10.8, "upper_mark_eV": -9.8}, "Te 5p": {"electrons_per_atom": 4.6, "centre_eV": -1.97, "lower_mark_eV": -3.3, "upper_mark_eV": -0.8}}, "shares_within_0.3_eV_of_the_valence_band_top_percent": {"Te 5p": 92, "Y 4d": 6, "the rest": 2}, "shares_within_0.3_eV_of_the_conduction_band_bottom_percent": {"Y 4d": 85, "Te 5p": 10, "the rest": 5}, "shares_of_the_highest_filled_state_percent": {"Te 5p": 98, "the rest": 1}, "shares_of_the_lowest_empty_state_percent": {"Y 4d": 85, "Te 5p": 10, "the rest": 5}}, "ground_state": {"method": "r²SCAN+rVV10", "program": "our DFT code", "energy_above_hull_meV_per_atom": 24, "magnetic_order": "none"}, "notes_on_the_results": {"notes": ["Part of Y 4d lies far down, among the s bands, which pull its lower mark down to −8.8 eV, and can pull its centre too, which comes out at −2.62 eV, so neither is given as a value.", "The remaining notes are on the crystal's structure and ground state.", "The crystal lies 24 meV per atom above another structure of this formula, one from the Materials Project in space group Fddd."]}, "run_times": {"this_property": ["Our DFT code, r²SCAN+rVV10 single point with density of states (10 atoms, 4×4×4 k-mesh, 9×9×9 k-mesh for the density of states): 29 s on 16 vCPUs (AMD EPYC)."]}}